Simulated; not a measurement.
{"formula": "La3BiO4Se3", "space_group": "Amm2", "property": "spin–orbit splittings at the band edges", "method": {"name": "r²SCAN with spin–orbit coupling", "program": "dft", "known_error": "In our tests on 11 semiconductors with no atom heavier than tellurium, r²SCAN's split-off energies were typically 5% under the measured ones (in Carrier and Wei, arXiv:cond-mat/0403409), while its gaps are usually too narrow, and its spin splittings have had only one test against measurement (Sakano et al., arXiv:1205.3005)."}, "notes": ["The bands, and so the gap, were made self-consistent with spin–orbit coupling, with no atom moved.", "Coordinates of k are in the reciprocal axes of the conventional cell.", "The remaining notes are on the crystal's structure and ground state.", "Without spin–orbit coupling, the gap in r²SCAN of a compound of Pb, Bi or Po can be far wider than the real one, as it is in PbTe and Bi₂Te₃.", "With spin–orbit coupling a gap in r²SCAN is usually too narrow, so it needn't be nearer the real one than the gap without."], "structure": {"cell": {"a": 8.495, "b": 4.069, "c": 13.265}, "sites": [["La", "2a", 0, 0, 0], ["La", "4c", 0.2378, 0, 0.3121], ["Bi", "2b", 0.5, 0, 0.9776], ["O", "2a", 0, 0, 0.4127], ["O", "2b", 0.5, 0, 0.3862], ["O", "4c", 0.2494, 0, 0.9084], ["Se", "2a", 0, 0, 0.6892], ["Se", "4c", 0.3534, 0, 0.6407]], "relaxed_in": "r²SCAN", "starting_structure": "a calculated one, made by putting other elements into a structure from the Materials Project or the Crystallography Open Database and relaxing it with the learned potential PET-OMat"}, "values": {"r²SCAN_gap_without_the_coupling_eV": 1.73, "r²SCAN_gap_with_the_coupling_eV": 1.54, "valence_top_at": "near k = (0.5, 0.01, 0.04)", "conduction_bottom_at": "near k = (0.5, 0.05, 1)", "valence_spin_splitting_meV": 11, "valence_spin_splitting_coefficient_α_eV_Å": 0.26, "conduction_spin_splitting_meV": 160, "conduction_spin_splitting_coefficient_α_eV_Å": 1.0}, "ground_state": {"method": "r²SCAN", "program": "dft", "energy_above_hull_meV_per_atom": 25, "magnetic_order": "none"}, "notes_on_the_results": {"notes": ["Without the coupling, neither edge is a threefold level that lies clear of the other bands, so no split-off energy is given.", "Spins at the valence edge: the band's two branches lie 11 meV apart. The edge lies 0.029 Å⁻¹ from the zone-boundary point k = (0.5, 0, 0), where time reversal makes them meet, and under 1 meV higher than the band there. Near that point they part by 2αk, with a linear coefficient α of 0.26 eV Å along [0 1 0], 0.16 along [1 0 0], and next to nothing at right angles to both. The spins turn the opposite way to k as k goes round the point, in Dresselhaus's pattern. Their component along any one axis makes up at most 74% of their squared length, with each direction of k weighted by its splitting squared. Rashba's pattern makes up 6% of the spins' squared length, with the same weights.", "Spins at the conduction edge: the band's two branches lie 157 meV apart. The edge lies 0.083 Å⁻¹ from the zone-boundary point k = (0.5, 0, 1), where time reversal makes them meet, and 41 meV lower than the band there. Near that point they part by 2αk, with a linear coefficient α of 1.03 eV Å along [0 1 0] and next to nothing across it. The spins keep mostly to one axis, along [1 0 0]. Their component along it makes up 100% of their squared length, with each direction of k weighted by its splitting squared. Rashba's pattern makes up 52% of the spins' squared length, with the same weights."]}, "run_times": {"this_property": ["r²SCAN+SOC single point with band energies (11 atoms, 48 k-points, with a search for the band edges over many further k-points): 58 s on 16 vCPUs (AMD EPYC)."]}}